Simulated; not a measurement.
{"formula": "Li4ZrRuO6", "space_group": "C2", "property": "effective masses", "method": {"name": "r²SCAN without spin–orbit coupling or phonons, as the bare bands' conductivity masses, averaged over each edge's carriers at 300 K", "program": "The DFT code and BoltzTraP2 26.3.1"}, "notes": ["A carrier's mass is the harmonic mean over directions.", "The distance to the next band is the least at one k-point, among the states within 0.1 eV of the edge.", "The moments are held in their order, which a real crystal may have lost at 300 K. Another order, even of nearly the same energy, can halve or double a heavy mass.", "Values are capped at 50 mₑ. A heavier mass is only rough, and the interpolation's noise can make it far too light.", "The remaining notes are on the crystal's structure and ground state.", "r²SCAN can choose the wrong magnetic order, or give one to a crystal that really has none."], "caution": "Some of these results are doubtful; see the notes after them.", "values": {"electron_mass_mₑ": 5.2, "electron_masses_by_direction_mₑ": {"along b": 2.9, "along a": 4.2, "normal to the ab plane": "over 50"}, "electron_density_of_states_mass_mₑ": 5.3, "effective_density_of_conduction_states_at_300_K_per_cm3": 3e+20, "distance_to_the_next_conduction_band_of_its_spin_eV": 0.09, "hole_mass_mₑ": 6.6, "hole_masses_by_direction_mₑ": {"along a": 2.5, "along b": 26, "normal to the ab plane": "over 50"}, "hole_density_of_states_mass_mₑ": 8.3, "effective_density_of_valence_states_at_300_K_per_cm3": 6e+20, "distance_to_the_next_valence_band_of_its_spin_eV": 0.6}, "structure": {"cell": {"a": 5.201, "b": 9.023, "c": 5.179, "beta": 109.11}, "sites": [["Li", "2a", 0, 0, 0], ["Li", "2a", 0, 0.3145, 0], ["Li", "2a", 0, 0.6872, 0], ["Li", "2b", 0, 0.1666, 0.5], ["Zr", "2b", 0, 0.4977, 0.5], ["Ru", "2b", 0, 0.8347, 0.5], ["O", "4c", 0.2458, 0.8349, 0.2629], ["O", "4c", 0.2414, 0.9863, 0.7389], ["O", "4c", 0.2306, 0.6714, 0.7356]], "relaxed_in": "r²SCAN", "starting_structure": "a calculated one from the Open Quantum Materials Database"}, "ground_state": {"method": "r²SCAN", "program": "dft", "energy_above_hull_meV_per_atom": 34, "magnetic_order": "antiferromagnetic"}, "notes_on_the_results": {"notes": ["Electrons: 2.94 mₑ along b, 4.21 along a and 1800 normal to the ab plane, with a harmonic mean of 5.18. Their density-of-states mass, with all bands and valleys, is 5.28 mₑ. At the edge's own wavevector, the next band of its spin lies 0.17 eV higher. Among the states within 0.1 eV of the edge, that vertical distance falls to about 0.09 eV.", "Holes: 2.48 mₑ along a, 26.4 along b and 65 normal to the ab plane, with a harmonic mean of 6.58. Their density-of-states mass, with all bands and valleys, is 8.29 mₑ. At the edge's own wavevector, the next band of its spin lies 0.67 eV lower. Among the states within 0.1 eV of the edge, that vertical distance falls to about 0.60 eV.", "The gap of these bands, 0.30 eV, is well under HSE06's, 1.78, but HSE06 can overstate the gaps of such compounds, so either may be the nearer.", "The real crystal may be a metal, without these band edges.", "The magnetic cell is twice as large as the crystal's primitive cell. That folds the bands, so the next band can be the same one, brought from another wavevector.", "The remaining notes are on the crystal's structure and ground state.", "Without a U, the gap in r²SCAN of a compound with moments on an open d shell can be several times too narrow.", "The ground state leaves out spin–orbit coupling, which is strong on Ru, and can change or remove the moments, and with them the order and any gap."], "on_the_method": {"known_error": "We have no test on magnets or on bands as narrow as its electrons' and holes', whose masses depend strongly on the functional, and whose real carriers often hop as small polarons."}}, "run_times": {"this_property": ["r²SCAN single point with band energies, 4 runs (24 atoms, 432 k-points, spin-polarised): from 91 s (bands at 78 k-points) to 3.2 min (bands at 320 k-points) on 16 vCPUs (Intel Xeon), summing to 10 min.", "BoltzTraP2, band interpolation and Boltzmann transport (24 atoms, 6 bands, 246 irreducible k-points): 5 s on 4 vCPUs (AMD EPYC).", "Together these used 2.7 vCPU-hours."]}}